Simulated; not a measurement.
{"formula": "BaMnO3", "space_group": "P6_3/mmc", "property": "phonon spectrum", "method": {"name": "harmonic phonons by finite displacements in r²SCAN+U", "program": "Our DFT code for the forces and phonopy 4.13 for the interpolation, with our own scripts for the force constants and sums", "known_error": "In our tests of r²SCAN, 11 of 136 crystals with a measured structure had an imaginary mode, and in 7 crystals whose lowest mode was at 20i to 73i cm⁻¹, VASP's lay within 9 cm⁻¹ of it."}, "notes": ["The force constants are from frozen waves at 8 distinct wavevectors, on a superlattice that is at least 11 Å across.", "Its magnetic state has less symmetry than its space group, as has any distortion that comes with it, which can split modes, and where it makes two kinds of one named point, the softer is listed.", "The LO–TO splitting is from Born charges and ε∞ found by perturbation theory in our DFT code with PBEsol+U, on the crystal as relaxed in PBEsol+U, with a U of 3.9 eV on Mn, so the longitudinal modes and the highest frequency are less sure than the rest.", "The optical frequencies at Γ are without the shift of the longitudinal modes.", "The zone's boundary is listed only where a wave doubles the cell.", "The dispersion's lines are in the reciprocal axes of the conventional cell, and run from Γ up to the wave that doubles the primitive cell. A point with * is interpolated, which is least sure for the lowest branches, and can make a real mode imaginary. At ζ = 0 the longitudinal modes have their shift for that direction. The moments make some equivalent directions unlike. Each line is only one of those, and its indices don't say which.", "A negative frequency is an imaginary one.", "The remaining notes are on the crystal's structure and ground state.", "In our tests on oxides, the gap in r²SCAN with a U missed measured ones by 0.5 eV on average, and was about as often too wide as too narrow.", "r²SCAN+U can choose the wrong magnetic order, or give one to a crystal that really has none."], "caution": "Some of these results are doubtful; see the notes after them.", "values": {"has_imaginary_modes": true, "most_imaginary_frequency_cm-1": -28, "most_imaginary_at": "M", "highest_frequency_cm-1": 687, "optical_frequencies_at_gamma_cm-1": [20, 69, 115, 115, 137, 137, 142, 257, 257, 270, 342, 342, 385, 402, 403, 404, 404, 420, 420, 459, 538, 538, 558, 611, 611, 656, 667], "highest_longitudinal_frequency_at_gamma_cm-1": 676, "frequencies_at_zone_boundary_cm-1": {"M": [-28, 42, 51, 82, 84, 95, 143, 151, 168, 179, 258, 259, 294, 347, 381, 382, 400, 405, 409, 419, 419, 421, 452, 534, 558, 570, 612, 621, 663, 685], "L": [51, 51, 88, 88, 109, 109, 164, 164, 180, 180, 248, 248, 314, 314, 400, 400, 410, 410, 428, 428, 456, 456, 558, 558, 584, 584, 595, 595, 609, 609], "A": [65, 65, 80, 80, 80, 80, 160, 160, 160, 160, 222, 222, 320, 320, 399, 399, 400, 400, 431, 431, 431, 431, 559, 559, 560, 560, 612, 612, 650, 650]}, "dispersion_cm-1": {"(ζ, 0, 0)": {"ζ = 0": [0, 0, 0, 20, 69, 115, 115, 137, 142, 213, 257, 257, 270, 342, 342, 385, 402, 403, 404, 409, 420, 420, 459, 538, 538, 558, 611, 656, 667, 676], "ζ = 1/4*": [8, 50, 54, 62, 86, 103, 107, 143, 164, 201, 257, 258, 281, 345, 362, 381, 401, 401, 402, 415, 422, 423, 454, 536, 553, 560, 611, 640, 660, 687], "ζ = 1/2": [-28, 42, 51, 82, 84, 95, 143, 151, 168, 179, 258, 259, 294, 347, 381, 382, 400, 405, 409, 419, 419, 421, 452, 534, 558, 570, 612, 621, 663, 685]}, "(ζ, ζ, 0)": {"ζ = 0": [0, 0, 0, 20, 69, 115, 115, 137, 142, 213, 257, 257, 270, 342, 342, 385, 402, 403, 404, 409, 420, 420, 459, 538, 538, 558, 611, 656, 667, 676], "ζ = 1/3*": [-22, 46, 48, 76, 103, 104, 148, 152, 155, 181, 258, 258, 298, 364, 365, 381, 405, 408, 413, 413, 418, 420, 450, 546, 547, 560, 618, 656, 657, 661], "ζ = 1/2": [-28, 42, 51, 82, 84, 95, 143, 151, 168, 179, 258, 259, 294, 347, 381, 382, 400, 405, 409, 419, 419, 421, 452, 534, 558, 570, 612, 621, 663, 685]}, "(0, 0, ζ)": {"ζ = 0": [0, 0, 0, 69, 79, 115, 115, 137, 137, 142, 257, 257, 270, 342, 342, 402, 403, 404, 404, 420, 420, 459, 538, 538, 558, 611, 611, 618, 656, 667], "ζ = 1/8*": [-9, 5, 43, 69, 105, 114, 114, 136, 138, 150, 249, 250, 268, 343, 344, 405, 406, 408, 410, 422, 424, 446, 539, 539, 567, 607, 607, 625, 655, 663], "ζ = 1/4*": [18, 25, 53, 69, 110, 110, 137, 141, 170, 174, 223, 224, 259, 354, 358, 408, 410, 418, 419, 422, 426, 429, 542, 542, 581, 594, 595, 636, 652, 653], "ζ = 1/2": [65, 65, 80, 80, 80, 80, 160, 160, 160, 160, 222, 222, 320, 320, 399, 399, 400, 400, 431, 431, 431, 431, 559, 559, 560, 560, 612, 612, 650, 650]}}, "density_of_states": {"bin_width_cm-1": 40, "percent_of_modes": [1, 9, 10, 6, 6, 4, 6, 2, 3, 6, 19, 4, 1, 6, 7, 7, 4, 0], "percent_imaginary": 0.2}, "mean_frequency_cm-1": null, "zero_point_energy_meV_per_atom": null, "vibrational_entropy_J_per_K_mol_atoms": null, "isochoric_heat_capacity_J_per_K_mol_atoms": null}, "measured": ["The measured highest Raman-active phonon that isn't an LO mode is 660 cm⁻¹, by Raman scattering, on a single crystal (Stanislavchuk et al., Physical Review B, 2015).", "A measured frequency includes anharmonicity, which a harmonic one leaves out, and a mode that the measurement doesn't see can lie higher.", "Measured: highest zone-centre phonon 663 cm⁻¹ (powder, 300 K, IR reflectivity)."], "structure": {"cell": {"a": 5.715, "c": 4.842}, "sites": [["Ba", "2c", "1/3", "2/3", 0.25], ["Mn", "2a", 0, 0, 0], ["O", "6h", 0.8517, 0.7034, 0.25]], "relaxed_in": "r²SCAN+U (U = 1.7 eV on Mn)", "starting_structure": "a measured one from the Crystallography Open Database"}, "ground_state": {"method": "r²SCAN+U", "program": "our DFT code", "energy_above_hull_meV_per_atom": 0, "magnetic_order": "antiferromagnetic"}, "notes_on_the_results": {"notes": ["There are imaginary modes at 2 of the 8 wavevectors that were calculated. The lowest calculated mode is 28i cm⁻¹ at M. It has 51% of its kinetic energy on Mn and 49% on O, and moves the atoms mostly along c. So the crystal would distort at 0 K, unless zero-point motion prevents it. Heat can make such a structure stable, which harmonic phonons can't show.", "The sums over the modes don't count as values, since they need every mode to be real. With every imaginary mode, which is 0.2% of all, taken as a real one of the same size, the sums over the zone give a mean frequency of 341 cm⁻¹, a zero-point energy of 63.5 meV per atom, and at 298 K an entropy of 22.0 and a heat capacity of 19.3 J/(K·mol of atoms).", "The forces are those of its calculated antiferromagnetic order at 0 K."]}, "run_times": {"this_property": ["Our DFT code, r²SCAN+U single point (20 atoms, 64 k-points, spin-polarised): 30 s on 4 vCPUs (AMD EPYC).", "Our DFT code, r²SCAN+U single point, 39 runs (spin-polarised): from 13 s (20 atoms, 64 k-points) to 40 s (40 atoms, 32 k-points) on 16 vCPUs (AMD EPYC), summing to 16 min.", "Our DFT code, r²SCAN+U single point, 25 runs (spin-polarised): from 21 s (40 atoms, 32 k-points) to 80 s (80 atoms, 16 k-points) on 16 vCPUs, summing to 20 min.", "Our DFT code, PBEsol+U single point, 2 runs (20 atoms, spin-polarised): 11 s (36 k-points) and 25 s (144 k-points) on 4 vCPUs (AMD EPYC).", "Our DFT code, PBEsol+U relaxation (20 atoms, 36 k-points, spin-polarised, 6 steps): 9 s on 16 vCPUs (AMD EPYC).", "Our DFT code, PBEsol+U single point with band energies, 2 runs (20 atoms, 144 k-points, spin-polarised): 8 s (bands at 4 k-points) and 18 s (bands at 72 k-points) on 16 vCPUs (AMD EPYC).", "Our DFT code, PBEsol+U DFPT permittivity and Born charges with their ground state (20 atoms, 72 k-points, 192-point k-mesh for the field's response in a reduced basis, spin-polarised): 3.5 min on 16 vCPUs (AMD EPYC).", "phonopy, phonon spectrum and thermal properties from given force constants (10 atoms): 3 s on 4 vCPUs (AMD EPYC).", "phonopy, phonon density of states from given force constants (10 atoms): 2 s on 4 vCPUs (AMD EPYC).", "phonopy, phonon dispersion from given force constants (10 atoms): 1 s on 4 vCPUs (AMD EPYC).", "Together these used 11 vCPU-hours."]}}